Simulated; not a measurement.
{"material": "Pnma Co₂Si(001) on P-3m1 PtSe₂(0001)", "family": "joints between two conductors", "design": {"substrate": "PtSe2", "film": "Co2Si", "fit": 1}, "method": "One abrupt interface between two stoichiometric slabs in vacuum, at 0 K, with the film strained to the substrate. Indices are on the axes of each space group's standard setting. Each crystal was relaxed beforehand in r²SCAN+rVV10 in VASP. The learned potential PET-MAD ranked its faces and endings, and with D3 chose the arrangement, and but for magnetic metals and some other magnets set the film's thinning and inner displacements and each slab's far face, which DFT holds as they are. r²SCAN+rVV10 in our DFT code (PAW, 480 eV, dipole correction) relaxed up to 6 Å on each side of the interface, and the same atoms of each slab alone, for up to three pairs of endings. The values are those of the pair with the highest work of separation less the cost of its two cuts, which is the potential's less what the bare slabs gain in DFT.", "check_against_measurements": {"summary": "The works were compared with published values for 30 pairs. The 6 pairs of solid elements, whose values rest on estimated surface energies, were 0.27 J/m² off (root mean square), but the 24 of a metal on a carbide, nitride or boride, mostly measured as liquid drops and then raised by 28% (the median by which the solid metals' calculated surface energies exceed their liquids' measured surface tensions), were 1.3 J/m² too high on average, and their differences hardly beat predicting none (1.15 against 1.26 J/m²). The work functions of 41 faces, nearly all of elements, were 0.31 eV off, and 0.11 eV too low on average. Works between other compounds, and the distance, are unchecked. About a fifth of the library was added after this comparison: most of its magnets, ordered alloys and semimetals, every crystal of over 24 atoms, and those with Pr, Nd or a noble gas.", "properties": {"work of separation": {"bar": "missed, with an error in a change of 1.18 J/m², against a bar of 0.45 and 1.44 for predicting no change", "least_change_taken_as_resolved": "1.45 J/m²"}, "contact potential": {"bar": "missed, with an error in a change of 0.41 eV, against a bar of 0.30 and 0.82 for predicting no change", "least_change_taken_as_resolved": "0.45 eV"}}}, "warnings": ["Co₂Si is taken to have no magnetic order, and so has no spin here, whether or not r²SCAN would give it a moment.", "Nothing tests how far the two crystals would react in time, or whether this interface could be grown. Other faces, endings or oxygen contents can give very different values."], "caution": "Some of these results are doubtful; see the notes after them.", "substrate": {"formula": "PtSe2", "space_group": "P-3m1", "lattice_lengths_A": [3.73, 3.73, 5.346], "face": "(0001)", "cells_in_the_ending": 1, "outer_planes_before_relaxing": "Se, Pt at 1.3 Å, Se at 2.6 Å", "on_the_relaxed_bare_face": "each element's outermost atom lies at a depth of 0.0 Å for Se and 1.3 Å for Pt", "bare_work_function_eV": 4.95}, "film": {"formula": "Co2Si", "space_group": "Pnma", "lattice_lengths_A": [4.798, 3.659, 6.982], "face": "(001)", "cells_in_the_ending": 1, "outer_planes_before_relaxing": "CoSi, Co at 1.1 Å, Co at 1.5 Å, CoSi at 2.4 Å", "on_the_relaxed_bare_face": "each element's outermost atom lies at a depth of 0.0 Å for Co and 0.2 Å for Si", "note": "The lattice lengths are the unstrained crystal's, and the bare levels the strained film's.", "bare_work_function_eV": 4.85}, "fit": "4 cells of Co₂Si(001) on 6 of PtSe₂(0001), with [010] along [11-20], in 72.3 Å² and 150 atoms; the film is strained by +1.9% and +1.0% in the plane and −0.9% along its normal", "values": {"work_of_separation_J_per_m2": 1.29, "shortest_distance_across_A": 2.2, "contact_potential_eV": -0.1}, "standard_errors": {"contact_potential_eV": 0.18}, "definitions": {"work_of_separation_J_per_m2": "The energy to part the interface into two relaxed slabs, with the film still strained.", "shortest_distance_across_A": "The shortest distance between an atom of the substrate and one of the film.", "contact_potential_eV": "The film's work function less the substrate's, on the bare faces that join.", "standard_errors": "Rough allowances for tied endings, a field in a slab, charge in r²SCAN's bands or a semimetal's gap on the k-mesh. They aren't statistical, and leave out the method's own error."}, "search": ["the learned potential PET-MAD, with D3's dispersion, relaxed 32 placings, and has a work of separation of 1.53 J/m² for this one", "PtSe₂ ends, before relaxing and in one cell of its face, in Se, Pt at 1.3 Å, Se at 2.6 Å", "Co₂Si ends, before relaxing and in one cell of its face, in CoSi, Co at 1.1 Å, Co at 1.5 Å, CoSi at 2.4 Å"], "other_endings": [], "bonding": "shortest distance across 2.20 Å (Co–Se, the film's atom first); contacts within 1.17 times their covalent radii and 0.7 Å of both atoms' shortest: Co–Se 15.2 per nm² at 2.20–2.87 Å, Si–Se 4.1 per nm² at 2.37–2.68 Å, Co–Pt 1.4 per nm² at 3.03 Å", "structure": {"cell_A": [[3.73, 0.0, 0.0], [0.0, 19.383, 0.0], [0.0, 0.0, 40.96]], "symbols": "Se Pt Se Se Pt Se Se Pt Se Se Pt Se Se Pt Se Se Pt Se Se Pt Se Se Pt Se Se Pt Se Se Pt Se Se Pt Se Se Pt Se Se Pt Se Se Pt Se Se Pt Se Se Pt Se Se Pt Se Se Pt Se Co Si Co Co Si Co Co Si Co Co Si Co Co Si Co Co Si Co Co Si Co Co Si Co Co Si Co Co Si Co Co Si Co Co Si Co Co Si Co Co Si Co Co Si Co Co Si Co Co Si Co Co Si Co Co Si Co Co Si Co Co Si Co Co Si Co Co Si Co Co Si Co Co Si Co Co Si Co Co Si Co Co Si Co Co Si Co Co Si Co Co Si Co Co Si Co", "substrate_atoms": 54, "positions_from_the_learned_potential_A": [[1.87, 1.08, 6.73], [0.01, 19.38, 8.04], [0.0, 2.15, 9.32], [1.87, 1.08, 12.02], [0.0, 0.0, 13.32], [0.0, 2.15, 14.63], [2.12, 0.98, 17.15], [0.32, 0.02, 18.57], [0.23, 2.21, 19.67], [0.01, 4.31, 6.73], [1.87, 3.23, 8.04], [1.87, 5.38, 9.32], [3.73, 4.31, 12.02], [1.87, 3.23, 13.32], [1.87, 5.38, 14.63], [0.06, 4.32, 17.0], [1.98, 3.21, 18.26], [1.81, 5.29, 19.63], [1.87, 7.54, 6.73], [0.01, 6.46, 8.04], [0.0, 8.61, 9.32], [1.87, 7.54, 12.02], [0.0, 6.46, 13.32], [0.0, 8.61, 14.63], [1.79, 7.54, 17.21], [3.68, 6.44, 18.46], [3.42, 8.65, 20.06], [0.01, 10.77, 6.73], [1.87, 9.69, 8.04], [1.87, 11.84, 9.32], [3.73, 10.77, 12.02], [1.87, 9.69, 13.32], [1.87, 11.85, 14.63], [3.52, 10.71, 17.13], [1.63, 9.63, 18.5], [1.48, 11.73, 19.71], [1.87, 14.0, 6.73], [0.01, 12.92, 8.04], [0.0, 15.07, 9.32], [1.87, 14.0, 12.02], [0.0, 12.92, 13.32], [0.0, 15.08, 14.63], [1.55, 14.15, 17.47], [3.38, 12.85, 18.54], [3.16, 14.57, 20.35], [0.01, 17.23, 6.73], [1.87, 16.15, 8.04], [1.87, 18.31, 9.32], [3.73, 17.23, 12.02], [1.87, 16.15, 13.32], [1.87, 18.31, 14.63], [0.16, 17.17, 17.53], [1.92, 16.18, 18.92], [2.4, 18.44, 20.16], [3.05, 7.1, 34.23], [3.05, 4.75, 34.09], [1.18, 8.32, 33.36], [1.18, 5.85, 32.99], [3.05, 6.97, 32.07], [3.05, 4.46, 31.83], [1.18, 7.66, 30.99], [1.18, 5.11, 30.74], [3.05, 6.21, 29.91], [3.05, 3.79, 29.48], [1.19, 7.5, 28.7], [1.19, 5.21, 28.45], [3.05, 6.88, 27.54], [3.05, 4.59, 27.28], [1.19, 8.31, 26.52], [1.19, 5.88, 26.09], [3.06, 7.02, 25.28], [3.05, 4.42, 25.04], [1.2, 7.65, 24.17], [1.2, 5.1, 23.98], [3.08, 6.19, 23.09], [3.06, 3.8, 22.7], [1.23, 7.24, 22.03], [1.2, 5.02, 21.74], [3.05, 2.25, 34.23], [3.05, 19.28, 34.09], [1.18, 3.47, 33.36], [1.18, 1.01, 32.99], [3.05, 2.12, 32.07], [3.05, 19.0, 31.83], [1.18, 2.81, 30.99], [1.18, 0.26, 30.74], [3.05, 1.37, 29.91], [3.05, 18.33, 29.48], [1.19, 2.65, 28.7], [1.19, 0.36, 28.45], [3.05, 2.04, 27.54], [3.05, 19.13, 27.28], [1.19, 3.45, 26.53], [1.17, 1.02, 26.05], [3.03, 2.11, 25.25], [3.03, 19.0, 24.96], [1.16, 2.77, 24.18], [1.16, 0.26, 23.78], [3.02, 1.41, 22.98], [2.96, 18.33, 22.47], [1.18, 2.62, 21.96], [1.07, 0.4, 21.5], [3.05, 16.79, 34.23], [3.05, 14.44, 34.09], [1.18, 18.01, 33.36], [1.18, 15.54, 32.99], [3.05, 16.66, 32.07], [3.05, 14.15, 31.83], [1.18, 17.35, 30.99], [1.18, 14.8, 30.74], [3.05, 15.9, 29.91], [3.05, 13.48, 29.48], [1.19, 17.19, 28.7], [1.19, 14.9, 28.45], [3.05, 16.57, 27.54], [3.05, 14.28, 27.28], [1.18, 18.0, 26.52], [1.18, 15.56, 26.06], [3.04, 16.71, 25.28], [3.05, 14.12, 25.01], [1.17, 17.36, 24.17], [1.18, 14.77, 23.86], [3.04, 15.93, 23.07], [3.1, 13.49, 22.56], [1.09, 17.04, 22.02], [1.25, 14.91, 21.56], [3.05, 11.94, 34.23], [3.05, 9.59, 34.09], [1.18, 13.16, 33.36], [1.18, 10.7, 32.99], [3.05, 11.82, 32.07], [3.05, 9.31, 31.83], [1.18, 12.5, 30.99], [1.18, 9.96, 30.74], [3.05, 11.06, 29.91], [3.05, 8.64, 29.48], [1.19, 12.35, 28.7], [1.19, 10.06, 28.45], [3.05, 11.73, 27.54], [3.05, 9.43, 27.28], [1.19, 13.14, 26.52], [1.2, 10.71, 26.04], [3.06, 11.81, 25.25], [3.07, 9.31, 24.95], [1.2, 12.48, 24.17], [1.2, 9.91, 23.74], [3.06, 11.06, 22.95], [3.08, 8.57, 22.44], [1.22, 12.22, 22.02], [1.2, 9.97, 21.43]], "relaxed_positions_A": [[1.87, 1.08, 6.73], [0.01, 19.38, 8.04], [0.0, 2.15, 9.32], [1.87, 1.08, 12.02], [0.0, 0.0, 13.32], [0.0, 2.15, 14.63], [2.05, 0.99, 17.08], [0.25, 0.05, 18.5], [0.19, 2.23, 19.63], [0.01, 4.31, 6.73], [1.87, 3.23, 8.04], [1.87, 5.38, 9.32], [3.73, 4.31, 12.02], [1.87, 3.23, 13.32], [1.87, 5.38, 14.63], [0.06, 4.33, 16.97], [1.98, 3.21, 18.21], [1.84, 5.28, 19.6], [1.87, 7.54, 6.73], [0.01, 6.46, 8.04], [0.0, 8.61, 9.32], [1.87, 7.54, 12.02], [0.0, 6.46, 13.32], [0.0, 8.61, 14.63], [1.81, 7.58, 17.22], [3.7, 6.44, 18.43], [3.41, 8.7, 20.1], [0.01, 10.77, 6.73], [1.87, 9.69, 8.04], [1.87, 11.84, 9.32], [3.73, 10.77, 12.02], [1.87, 9.69, 13.32], [1.87, 11.85, 14.63], [3.57, 10.76, 17.11], [1.67, 9.68, 18.46], [1.53, 11.76, 19.72], [1.87, 14.0, 6.73], [0.01, 12.92, 8.04], [0.0, 15.07, 9.32], [1.87, 14.0, 12.02], [0.0, 12.92, 13.32], [0.0, 15.08, 14.63], [1.6, 14.18, 17.46], [3.42, 12.89, 18.55], [3.15, 14.61, 20.38], [0.01, 17.23, 6.73], [1.87, 16.15, 8.04], [1.87, 18.31, 9.32], [3.73, 17.23, 12.02], [1.87, 16.15, 13.32], [1.87, 18.31, 14.63], [0.18, 17.19, 17.51], [1.97, 16.24, 18.87], [2.45, 18.47, 20.2], [3.05, 7.08, 34.27], [3.04, 4.73, 34.14], [1.18, 8.3, 33.4], [1.18, 5.83, 33.03], [3.05, 6.95, 32.11], [3.05, 4.45, 31.87], [1.18, 7.64, 31.03], [1.18, 5.09, 30.78], [3.05, 6.19, 29.96], [3.05, 3.77, 29.52], [1.18, 7.48, 28.75], [1.18, 5.19, 28.49], [3.05, 6.86, 27.58], [3.05, 4.57, 27.32], [1.18, 8.28, 26.55], [1.19, 5.85, 26.12], [3.07, 7.01, 25.32], [3.05, 4.42, 25.06], [1.21, 7.63, 24.2], [1.2, 5.06, 23.96], [3.08, 6.19, 23.09], [3.06, 3.77, 22.71], [1.21, 7.23, 22.06], [1.17, 5.02, 21.71], [3.05, 2.23, 34.27], [3.04, 19.27, 34.14], [1.18, 3.45, 33.4], [1.18, 0.99, 33.03], [3.05, 2.11, 32.11], [3.05, 18.98, 31.87], [1.18, 2.79, 31.03], [1.18, 0.25, 30.78], [3.05, 1.35, 29.96], [3.05, 18.31, 29.52], [1.18, 2.64, 28.75], [1.18, 0.35, 28.49], [3.05, 2.02, 27.58], [3.05, 19.11, 27.32], [1.18, 3.41, 26.54], [1.16, 0.98, 26.08], [3.03, 2.11, 25.29], [3.02, 18.99, 24.99], [1.16, 2.74, 24.2], [1.15, 0.23, 23.78], [3.03, 1.4, 23.0], [2.99, 18.31, 22.51], [1.18, 2.61, 21.95], [1.06, 0.38, 21.51], [3.05, 16.77, 34.27], [3.04, 14.42, 34.14], [1.18, 17.99, 33.4], [1.18, 15.53, 33.03], [3.05, 16.64, 32.11], [3.05, 14.14, 31.87], [1.18, 17.33, 31.03], [1.18, 14.78, 30.78], [3.05, 15.89, 29.96], [3.05, 13.46, 29.52], [1.18, 17.17, 28.75], [1.18, 14.88, 28.49], [3.05, 16.56, 27.58], [3.05, 14.26, 27.32], [1.18, 17.97, 26.55], [1.18, 15.53, 26.09], [3.04, 16.69, 25.31], [3.05, 14.12, 25.04], [1.16, 17.33, 24.2], [1.18, 14.74, 23.87], [3.04, 15.92, 23.08], [3.09, 13.46, 22.58], [1.11, 17.04, 22.04], [1.25, 14.91, 21.58], [3.05, 11.93, 34.27], [3.04, 9.58, 34.14], [1.18, 13.14, 33.4], [1.18, 10.68, 33.03], [3.05, 11.8, 32.11], [3.05, 9.29, 31.87], [1.18, 12.48, 31.03], [1.18, 9.94, 30.78], [3.05, 11.04, 29.96], [3.05, 8.62, 29.52], [1.18, 12.33, 28.75], [1.18, 10.04, 28.49], [3.05, 11.71, 27.58], [3.05, 9.42, 27.32], [1.18, 13.11, 26.54], [1.19, 10.68, 26.07], [3.05, 11.81, 25.29], [3.06, 9.3, 24.98], [1.18, 12.45, 24.2], [1.19, 9.88, 23.76], [3.05, 11.05, 22.99], [3.06, 8.56, 22.49], [1.2, 12.18, 22.03], [1.19, 9.93, 21.45]], "largest_force_eV_per_A": 0.04}, "notes_on_the_results": {"warnings": ["PtSe₂ has few states at its Fermi level, which its faces, strain or doping can therefore move, and it's calculated without spin–orbit coupling. On this k-mesh its slab shows a gap of 0.36 eV, within which that level is unsure, and the standard errors allow half of it.", "The calculated cell of PtSe₂ differs in shape from its measured one by over 5%, so the fit and the strains may not be the real crystal's.", "Co₂Si relaxed to a volume 6% under that of the measured structure from which it started."]}, "run_times": ["structure search with the learned potential PET-MAD and D3 (150 atoms): 280 s on 16 vCPUs (AMD EPYC).", "r²SCAN+rVV10 relaxation of a slab in our DFT code, 3 runs (54 to 150 atoms): 65 to 1,093 s each on 16 vCPUs (AMD EPYC, Intel Xeon).", "r²SCAN+rVV10 single point of a slab in our DFT code (150 atoms): 600 s on 60 vCPUs (AMD EPYC).", "r²SCAN+rVV10 single point of a slab in our DFT code, 2 runs (54 to 96 atoms): 430 to 516 s each on 16 vCPUs (Intel Xeon)."]}